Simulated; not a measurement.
{"formula": "Sc2Se3", "space_group": "R-3", "property": "electronic permittivity and Born charges", "method": {"name": "HSE06 perturbation theory, with the ions held, on the structure from r²SCAN", "program": "dft", "known_error": "In our tests of HSE06 on 19 crystals without moments, the electronic permittivity was typically 2% from the measured one, and at worst 35% too low."}, "notes": ["The indices and the reflectance, at normal incidence, hold well below the gap and above the vibrations, and the polarisability is by Clausius and Mossotti's relation. A single permittivity is a mean over directions, and the single index and the reflectance follow from the mean electronic permittivity. The principal indices are listed lowest first, and the birefringence is their spread.", "Tensors have x along a and y in the plane of a and b, and a Born tensor is that of the atom at its site's listed position, with a row for each direction of the field. An element's sites are numbered in the structure's order.", "The structure's stability wasn't tested in HSE06.", "The remaining notes are on the crystal's structure and ground state.", "The gap in r²SCAN is typically 20 to 30% too narrow, by our tests."], "caution": "Some of these results are doubtful; see the notes after them.", "structure": {"cell": {"a": 6.688, "c": 19.092}, "sites": [["Sc", "3a", 0, 0, 0], ["Sc", "3b", 0, 0, 0.5], ["Sc", "6c", 0, 0, 0.1778], ["Se", "18f", 0.0086, 0.3516, 0.7531]], "relaxed_in": "r²SCAN", "starting_structure": "a calculated one from the Open Quantum Materials Database"}, "values": {"electronic_permittivity": 7.46, "refractive_index": 2.73, "principal_refractive_indices": [2.663, 2.765, 2.765], "birefringence": 0.102, "reflectance_below_the_gap": 0.215, "electronic_polarisability_Å3_per_formula_unit": 20.1, "electronic_permittivity_tensor": [[7.65, 0, 0], [0, 7.65, 0], [0, 0, 7.09]], "born_charges_e": [{"site": "Sc1", "mean": 4.64, "tensor": [[3.57, -0.02, 0], [0.02, 3.57, 0], [0, 0, 6.79]]}, {"site": "Sc2", "mean": 3.91, "tensor": [[4.63, -0.63, 0], [0.63, 4.63, 0], [0, 0, 2.47]]}, {"site": "Sc3", "mean": 3.37, "tensor": [[3.94, 0.34, 0], [-0.34, 3.94, 0], [0, 0, 2.23]]}, {"site": "Se", "mean": -2.55, "tensor": [[-2.46, -0.25, 0.56], [-0.24, -2.9, 0.8], [0.54, 0.84, -2.29]]}]}, "ground_state": {"method": "r²SCAN", "program": "dft", "energy_above_hull_meV_per_atom": 18, "magnetic_order": "none"}, "notes_on_the_results": {"notes": ["Those differ slightly, which adds to the error of any difference between the runs, and can by itself fail a check.", "The field's k-mesh was a little too coarse. So HSE06's response is corrected by two thirds of the change that r²SCAN shows from that mesh to a converged one, since HSE06's electronic permittivity changed by about that share in our tests. Uncorrected, the mean electronic permittivity is 7.40.", "Where the gap without exact exchange is narrow or closed, as it is here, HSE06's electronic permittivity can be far off.", "The remaining notes are on the crystal's structure and ground state.", "The crystal lies 18 meV per atom above another structure of this formula, one from the Materials Project in space group Fddd."]}, "run_times": {"this_property": ["HSE06 single point (10 atoms, 25 k-points): 10 s on 16 vCPUs (AMD EPYC).", "HSE06 DFPT permittivity and Born charges with their ground state (10 atoms, 25 k-points): 12 min on 16 vCPUs (AMD EPYC).", "HSE06 DFPT permittivity and Born charges with their ground state (10 atoms, 81 k-points): 29 min on 32 vCPUs (AMD EPYC).", "r²SCAN DFPT permittivity and Born charges with their ground state (10 atoms, 25 k-points): 2.3 min on 4 vCPUs (AMD EPYC).", "r²SCAN DFPT permittivity and Born charges with their ground state (10 atoms, 81 k-points): 2.5 min on 16 vCPUs (Intel Xeon).", "r²SCAN DFPT permittivity and Born charges with their ground state (10 atoms, 4×4×4 k-mesh, further k-points of its own for the field's response): 34 s on 16 vCPUs (AMD EPYC).", "Together these used 20 vCPU-hours."]}}